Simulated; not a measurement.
{"formula": "Ti6SiN4", "space_group": "Cmcm", "property": "band gap", "method": {"name": "HSE06, without phonons or spin–orbit coupling", "program": "dft", "known_error": "In our tests HSE06 closed several narrow gaps, of up to 0.3 eV, and an optical one of 0.75 eV. A zero can also be false where the real crystal has a lower symmetry."}, "notes": ["The calculation keeps the crystal's symmetry, so it could miss a gap that needs orbitals or charges to order, or atoms to pair."], "structure": {"cell": {"a": 3.082, "b": 10.076, "c": 15.72}, "sites": [["Ti", "4a", 0, 0, 0], ["Ti", "4c", 0, 0.1411, 0.25], ["Ti", "8f", 0, 0.2768, 0.5818], ["Ti", "8f", 0, 0.4596, 0.1499], ["Si", "4c", 0, 0.8338, 0.25], ["N", "8f", 0, 0.0893, 0.1212], ["N", "8f", 0, 0.3616, 0.0384]], "relaxed_in": "r²SCAN", "starting_structure": "a calculated one from the Alexandria database"}, "values": {"band_gap_eV": 0.0}, "ground_state": {"method": "r²SCAN", "program": "dft", "energy_above_hull_meV_per_atom": 35, "band_gap_eV": 0.0, "magnetic_order": "none"}, "run_times": {"this_property": ["HSE06 single point with band energies (22 atoms, 96 k-points, bands at 9 k-points): 9.3 min on 16 vCPUs (AMD EPYC).", "HSE06 single point (22 atoms, 96 k-points): 4.8 min on 16 vCPUs (AMD EPYC).", "Together these used 3.8 vCPU-hours."]}}